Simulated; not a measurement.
{"formula": "Na2CdCl4", "space_group": "Pbam", "property": "lattice thermal conductivity", "of": {"temperature_K": 600}, "method": {"name": "the phonons' Boltzmann equation with three-phonon, four-phonon and isotope scattering, and wave-like tunnelling between branches, on forces from r²SCAN", "program": "The DFT code, phono3py 4.13 and FourPhonon 1.3, with our own scripts for the force constants", "known_error": "In our tests near 300 K, some in PBEsol, crystals that were too anharmonic for this method or had imaginary modes came out at 0.3 to 4 times the measured value."}, "notes": ["The crystal is taken as perfectly ordered, and any mixing of its elements on one kind of site, as in a solid solution, would usually lower the conductivity, and greatly if their masses differ widely.", "An element's sites are numbered in the order in which the structure lists them.", "Wavevectors q are in the reciprocal axes of the conventional cell.", "The remaining notes are on the crystal's structure and ground state.", "The gap of a halide in r²SCAN is typically 25 to 35% too narrow, by our tests."], "caution": "Some of these results are doubtful; see the notes after them.", "values": {"conductivity_W_per_m_K": null}, "structure": {"cell": {"a": 7.002, "b": 11.986, "c": 3.928}, "sites": [["Na", "4g", 0.0877, 0.3178, 0], ["Cd", "2b", 0, 0, 0.5], ["Cl", "4g", 0.2478, 0.0434, 0], ["Cl", "4h", 0.1254, 0.7964, 0.5]], "relaxed_in": "r²SCAN", "starting_structure": "a calculated one from the Materials Project"}, "ground_state": {"method": "r²SCAN", "program": "dft", "energy_above_hull_meV_per_atom": 5, "magnetic_order": "none"}, "notes_on_the_results": {"notes": ["The conductivity isn't settled, since in displacements as large as thermal motion's at 600 K the cubic forces are 42.0% of the harmonic ones, and we trust force constants of the lattice at rest only up to 30%. The fitted force constants give no imaginary phonon.", "Its phonons' widths are on average 22.3% of their frequencies, counting none as over 100%, where we trust this perturbation theory only up to 8%. Without four-phonon scattering, whose calculated rates are unsure once they are so high, the mean width would be 12.9%. The solution itself came to 0.56 W/(m K), as a mean over directions. That and the figures below may be far off, and count as no values. In our tests, crystals that were too anharmonic mostly came out at 0.4 to 0.9 times their measured conductivities, but CuI at 4 times. The force constants were fitted to the forces in 100 randomly displaced supercells, with Born charges found by perturbation theory with r²SCAN.", "By direction, the solution came to 0.50 W/(m K) along a, 0.51 along b and 0.67 along c.", "The heat capacity is 1.74 MJ/(m³ K). In displacements as large as classical thermal motion's, the cubic forces are 42% of the harmonic ones. The strongest bonds set that figure, which says little of a loosely held atom. Over all the modes, most of which carry little heat, the phonons' widths are on average 22.3% of their frequencies, and would be 12.9% without four-phonon scattering. Four-phonon collisions make 28% of the scattering of those that carry the heat.", "Half of the heat is carried by phonons below 37 cm⁻¹, and nine tenths below 145, in a spectrum that reaches 256. Half is carried by free paths of over 2.7 nm, in modes that hold 1.1% of the heat capacity. Half is carried by phonons that are faster than 1.8 km/s, and half by those that live longer than 1.4 ps. These medians follow whichever modes still carry the heat, so more scattering can raise them.", "By frequency, in steps of 20 cm⁻¹ from zero, the shares of the heat are 19, 36, 16, 9, 5, 3, 3, 3 and 3%, with 5% above 180. By branch, counted from the lowest at each wavevector, the first 6 carry 17, 24, 19, 6, 6 and 3%, and the other 36 together 25%.", "These are the 8 modes with the largest shares of the heat on this mesh of 525 wavevectors, each with its number of equivalent wavevectors, its frequency, speed and lifetime, and their joint share: branch 3 at q = (0, 0, 1/15), ×2, 23 cm⁻¹, 4.0 km/s, 8.6 ps, 4.1%; branch 2 at q = (0, 1/5, 0), ×2, 12 cm⁻¹, 2.2 km/s, 22 ps, 3.3%; branch 2 at q = (0, 0, 1/15), ×2, 13 cm⁻¹, 2.3 km/s, 19 ps, 3.0%; branch 1 at q = (0, 1/5, 1/15), ×4, 15 cm⁻¹, 1.8 km/s, 14 ps, 2.5%; branch 3 at q = (0, 1/5, 1/15), ×4, 31 cm⁻¹, 3.7 km/s, 3.3 ps, 2.5%; branch 3 at q = (0, 1/5, 0), ×2, 19 cm⁻¹, 3.4 km/s, 5.7 ps, 2.0%; branch 2 at q = (1/7, 1/5, 1/15), ×8, 24 cm⁻¹, 2.2 km/s, 3.8 ps, 2.0%; branch 2 at q = (1/7, 0, 1/15), ×4, 20 cm⁻¹, 2.3 km/s, 5.4 ps, 1.7%. The modes nearest Γ also stand for the longer waves that the mesh misses, so their shares, and those of the lowest frequencies, depend on the mesh. The four-phonon rates are sampled at random, so the lifetime and share of a mode that is scattered mostly that way can be far off.", "It would be 20% higher without four-phonon scattering, the same with one isotope of each element, and the same by relaxation times, which treat every collision as resisting the flow. Tunnelling between modes gives 53% of it, or 0.30 W/(m K), which is left out of the shares of the heat above. Our own correction for the longest sound waves, which phono3py's mesh samples poorly, gives 6% of the conductivity. In grains of 100 nm, whose walls scatter every phonon, it is 0.54 W/(m K), or 96% as much. That includes 0.30 W/(m K) of tunnelling, which was calculated again with the walls' scattering added to the modes' widths. Of the heat in those grains, tunnelling aside, half is carried below 39 cm⁻¹ and nine tenths below 150, and the lowest three branches carry 57%. With tunnelling, the conductivity within such a grain is 0.49 W/(m K) along a, 0.49 along b and 0.64 along c. Tunnelling isn't calculated again for the mean values without four-phonon scattering and with one isotope of each element, but is held at 0.30 W/(m K).", "By the fitted force constants, the lowest optical mode at Γ is 45 cm⁻¹, moving the atoms mostly along c, with 73% of its kinetic energy on Cd and 26% on Cl (25% on Cl1); and the lowest mode of the waves that double the cell, at q = (0, 1/2, 0), is 28 cm⁻¹, moving the atoms mostly along a, with 46% of its kinetic energy on Cl (24% on Cl1 and 22% on Cl2), 39% on Cd and 14% on Na. Under 40 cm⁻¹ the fit can be off by tens of cm⁻¹, and can hide a weak instability. A mode can be low because its atoms are heavy, so these shares needn't show which atom is held most loosely.", "At 600 K its phonons are strongly damped. Heat then also shifts their frequencies, which is left out, and can change the value by a third or more.", "A separate calculation of its harmonic spectrum, by frozen waves, found no imaginary mode at its own wavevectors.", "The remaining notes are on the crystal's structure and ground state.", "Learned potentials relaxed some other structures of this formula and put them higher, and DFT didn't calculate them, so one may still be lower."]}, "run_times": {"this_property": ["Drawing of randomly displaced supercells: 2 s on 4 vCPUs (AMD EPYC).", "r²SCAN single point, 72 runs: from 12 s (42 atoms, 2 k-points) to 24 s (70 atoms, 2 k-points) on 4 vCPUs (AMD EPYC), summing to 22 min.", "r²SCAN single point, 32 runs: from 5 s (56 atoms, 4 k-points) to 16 s (70 atoms, 6 k-points) on 16 vCPUs (AMD EPYC), summing to 5.2 min.", "r²SCAN DFPT permittivity and Born charges with their ground state (14 atoms, 30 k-points, further k-points of its own for the field's response): 14 s on 16 vCPUs (AMD EPYC).", "phono3py and FourPhonon, phonon Boltzmann transport with three-phonon scattering and randomly sampled four-phonon processes, after a fit of force constants to given forces (14 atoms, 525 three-phonon q-points): 4.2 min on 16 vCPUs (AMD EPYC).", "Together these used 4.0 vCPU-hours."]}}